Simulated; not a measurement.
{"formula": "LiBaZr2F11", "space_group": "I4/m", "property": "large polarons", "method": {"name": "r²SCAN, by Fröhlich's model and Feynman's solution of it, from the band masses, the Born charges and the vibrations at Γ", "program": "dft", "known_error": "In our tests on six simple semiconductors and halides, the electrons' coupling lay within 20% of the value that follows from measurements in five (listed by Devreese, arXiv:cond-mat/0004497) and was half of it in CuCl (whose measured phonon we took from memory), and holes, edges of d or f bands and compounds of Pb, Bi or Po weren't tested."}, "notes": ["Masses are in electron masses, at the polar phonons' energy from each band edge, and α is the Fröhlich coupling. The model leaves out short-range forces, which can trap a carrier whatever its α.", "Here k is in the reciprocal vectors of the cell that is given.", "The remaining notes are on the crystal's structure and ground state.", "The gap of a halide in r²SCAN is typically 25 to 35% too narrow, by our tests."], "caution": "Some of these results are doubtful; see the notes after them.", "values": {"electron_frohlich_coupling": 30.6, "electron_polaron_binding_meV": null, "electron_polaron_mass_m_e": null, "hole_frohlich_coupling": null, "hole_polaron_binding_meV": null, "hole_polaron_mass_m_e": null, "mean_longitudinal_polar_phonon_meV": 50}, "structure": {"cell": {"a": 8.182, "c": 11.259}, "sites": [["Li", "4d", 0, 0.5, 0.25], ["Ba", "4e", 0, 0, 0.1943], ["Zr", "8h", 0.2145, 0.3618, 0], ["F", "4c", 0, 0.5, 0], ["F", "8h", 0.118, 0.8116, 0], ["F", "16i", 0.0726, 0.2062, 0.3951], ["F", "16i", 0.1104, 0.3246, 0.1642]], "relaxed_in": "r²SCAN", "starting_structure": "a measured one from the Crystallography Open Database"}, "ground_state": {"method": "r²SCAN", "program": "dft", "energy_above_hull_meV_per_atom": 0, "magnetic_order": "none"}, "notes_on_the_results": {"notes": ["ε∞ is 2.51 and ε₀ is 10.4, and 1/ε∞ − 1/ε₀, as a mean over directions, is 0.301. The longitudinal polar modes that screen most lie between 15 and 77 meV. One mean stands for them only roughly.", "Electrons, at Γ: the conductivity mass is 27, and α uses ⟨√m⟩² = 35, over 2 bands. Summed over the polar modes, α is 30.63, and with a mean phonon of 50 meV the length √(ħ/2mω) is 1.5 Å. The polaron is bound by 5140 meV, and its mass is 790000. With the band's anisotropy, the coupling is taken to add to the polaron's mass as α = 35.30 would in a round band. The bands' mixing, which is left out, would make the polaron heavier. By direction and band, the masses run from about 13 to 89 or more, so one mass stands for them only roughly. The polaron's binding and mass count as no value, since so strongly coupled a carrier may well trap itself and hop, which a large polaron's model doesn't describe.", "Holes, at Γ: the conductivity mass is 6.8, and α uses ⟨√m⟩² = 9.2. Summed over the polar modes, α is 15.56, and with a mean phonon of 51 meV the length √(ħ/2mω) is 2.9 Å. The polaron is bound by 1450 meV, and its mass is 12000. With the band's anisotropy, the coupling is taken to add to the polaron's mass as α = 17.78 would in a round band. By direction and band, the masses run from about 4.3 to 24 or more, so one mass stands for them only roughly. The polaron's binding and mass are unsure, since so strongly coupled a carrier may well trap itself and hop, which a large polaron's model doesn't describe. None of these numbers for the holes counts as a value, since in r²SCAN another valley at the zone-boundary point k = (0.5, 0.5, 0), or a flat stretch of the band, lies within 0.05 eV of their edge, and the model leaves that out."]}, "run_times": {"this_property": ["r²SCAN DFPT Γ-point phonons, permittivity and Born charges with their ground state (30 atoms, 3×3×3 k-mesh, further k-points of its own for the field's response): 70 s on 16 vCPUs (Intel Xeon).", "r²SCAN single point with band energies, 3 runs (30 atoms, 3×3×3 k-mesh): from 12 s (bands at 20 k-points) to 30 s (bands at 49 k-points) on 16 vCPUs (Intel Xeon), summing to 62 s.", "Together these used 35 vCPU-minutes."]}}